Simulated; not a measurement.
{"formula": "Sr2Pd6SnB", "space_group": "R-3m", "property": "Bader charges", "method": {"name": "r²SCAN, with Bader's analysis of the density", "program": "our DFT code", "known_error": "In our tests on over 100 crystals, our DFT code's and VASP's mean charges of an element differed by 0.01 e in the median, and by about 0.3 e at most, in perchlorates, where our DFT code's match a calculation with all the electrons."}, "notes": ["A Bader charge is not an oxidation state: in a salt it's usually smaller, and in an alloy it also counts how the atoms share the space.", "Our own script averages the atoms' charges, and gives any maximum of the density on a bond between two like atoms of a non-metal or metalloid to those atoms.", "Electrons between the atoms, as in an electride, count as an atom's unless the density has a maximum there.", "The values leave out spin–orbit coupling."], "structure": {"cell": {"a": 5.911, "c": 19.389}, "sites": [["Sr", "6c", 0, 0, 0.2749], ["Pd", "18h", 0.1595, 0.8405, 0.1097], ["Sn", "3a", 0, 0, 0], ["B", "3b", 0, 0, 0.5]], "relaxed_in": "r²SCAN", "starting_structure": "a calculated one from the Alexandria database"}, "values": {"mean_charges_e": {"Sr": 1.41, "Pd": -0.52, "Sn": 0.14, "B": 0.16}, "mean_basin_volumes_Å3": {"Sr": 18.8, "Pd": 21.4, "Sn": 22.9, "B": 6.5}}, "ground_state": {"method": "r²SCAN", "program": "our DFT code", "energy_above_hull_meV_per_atom": 11, "magnetic_order": "none"}, "run_times": {"this_property": ["Our DFT code, r²SCAN single point with Bader charges (10 atoms, 675 k-points): 47 s on 4 vCPUs (AMD EPYC)."]}}